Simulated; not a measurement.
{"formula": "K2PtCl4", "space_group": "P4/mmm", "property": "Seebeck coefficient against doping and temperature", "of": {"carriers": "holes"}, "method": {"name": "Boltzmann equation at a constant relaxation time, on HSE06's bands with spin–orbit coupling, as our own script fitted them to its levels and r²SCAN's", "program": "The DFT code and BoltzTraP2 26.3.1", "known_error": "In our only tests with gaps over 1 eV in r²SCAN, on three oxides and TiCoSb, whose gaps reach 2.2 eV, it fell short of all 14 measured coefficients, typically by a third."}, "notes": ["BoltzTraP2 interpolated the bands from 115 k-points that symmetry leaves distinct, and misses further points near the edges by about 1 meV.", "Each mass is that of one parabolic band with as many holes and the same conductivity or Seebeck coefficient.", "While one sign of carrier conducts, the coefficient depends on how the relaxation time changes with energy, and not on its length. The second set of values has scattering in proportion to the density of states, which in doped crystals missed measurements by more, nearly always falling short, and sometimes had the wrong sign.", "The highest power factor is sought among the dopings of 10¹⁷ to 10²¹ per cm³ that give the coefficient the carriers' own sign, and leave the Fermi level within 0.5 eV of the gap.", "Doping only moves the Fermi level in the static crystal's bands, which is crude at 10²¹ per cm³. Phonon drag and polarons are left out, and whether the crystal can be so doped or so heated isn't calculated.", "The remaining notes are on the crystal's structure and ground state.", "In our tests on compounds of Rh, Ir, Pd, Pt or Au with oxygen or a halogen, the gap in r²SCAN+rVV10 was typically 30 to 50% narrower than HSE06's, which may itself be too wide.", "With spin–orbit coupling a gap in r²SCAN+rVV10 is usually too narrow, so it needn't be nearer the real one than the gap without."], "caution": "Some of these results are doubtful; see the notes after them.", "values": {"net_doping_per_cm3": [1e+18, 1e+19, 1e+20, 1e+21], "seebeck_coefficient_microvolt_per_K": {"300 K": [725, 527, 328, 126], "600 K": [767, 568, 369, 167], "900 K": [786, 588, 389, 186]}, "seebeck_coefficient_with_scattering_by_density_of_states_microvolt_per_K": {"300 K": [726, 527, 327, 113], "600 K": [751, 552, 353, 147], "900 K": [770, 572, 372, 169]}, "seebeck_coefficient_by_axis_microvolt_per_K": {"a": {"300 K": [813, 615, 418, 208], "600 K": [817, 619, 419, 207], "900 K": [818, 620, 421, 215]}, "c": {"300 K": [723, 525, 326, 123], "600 K": [765, 566, 367, 165], "900 K": [784, 586, 387, 185]}}, "conductivity_over_relaxation_time_1e18_per_ohm_m_s": {"300 K": [0.01, 0.1, 1.0, 9.8], "600 K": [0.0085, 0.085, 0.84, 7.8], "900 K": [0.0065, 0.065, 0.65, 5.9]}, "conductivity_over_relaxation_time_by_axis_1e18_per_ohm_m_s": {"a": {"300 K": [0.00035, 0.0035, 0.036, 0.51], "600 K": [0.00052, 0.0052, 0.052, 0.56], "900 K": [0.00048, 0.0048, 0.048, 0.48]}, "c": {"300 K": [0.03, 0.3, 3.0, 28], "600 K": [0.024, 0.24, 2.4, 22], "900 K": [0.019, 0.19, 1.9, 17]}}, "fermi_level_below_the_valence_band_top_eV": {"300 K": [-0.17, -0.11, -0.05, 0.03], "600 K": [-0.38, -0.26, -0.14, 0.0], "900 K": [-0.6, -0.42, -0.24, -0.05]}, "conductivity_mass_in_electron_masses": {"300 K": [2.8, 2.8, 2.8, 2.9], "600 K": [3.3, 3.3, 3.3, 3.6], "900 K": [4.3, 4.3, 4.3, 4.7]}, "seebeck_mass_in_electron_masses": {"300 K": [6.0, 6.0, 5.9, 4.8], "600 K": [4.2, 4.1, 4.1, 3.6], "900 K": [3.2, 3.2, 3.2, 2.8]}, "highest_power_factor_over_relaxation_time_1e10_W_per_m_K2_s": {"300 K": 18, "600 K": 22, "900 K": 21}, "doping_at_that_power_factor_per_cm3": {"300 K": 5e+20, "600 K": 8e+20, "900 K": 9e+20}, "seebeck_coefficient_at_that_power_factor_microvolt_per_K": {"300 K": 180, "600 K": 191, "900 K": 197}, "gap_of_these_bands_eV": 3.09}, "structure": {"cell": {"a": 6.958, "c": 4.045}, "sites": [["K", "2e", 0, 0.5, 0.5], ["Pt", "1a", 0, 0, 0], ["Cl", "4j", 0.2351, 0.2351, 0]], "relaxed_in": "r²SCAN+rVV10", "starting_structure": "a measured one from the Crystallography Open Database"}, "ground_state": {"method": "r²SCAN+rVV10", "program": "dft", "energy_above_hull_meV_per_atom": 16, "magnetic_order": "none"}, "notes_on_the_results": {"notes": ["The bands are r²SCAN's, corrected by a fit to HSE06's own levels at 41 k-points. Near the edges the fit misses a point that is left out of it by about 1 meV, on average.", "The bands have a gap of 3.09 eV, against a gap of 1.87 eV in r²SCAN with spin–orbit coupling.", "Within 0.3 eV of their top, the valence bands have maxima at R (one valley) and at M (one valley, 0.04 eV lower). Valleys with a barrier of under 15 meV between them count as one.", "The values without an axis are for grains of all orientations side by side. It can conduct under 5% as well in the plane of a and b as it does at best, so the coefficient there is of little use."]}, "run_times": {"this_property": ["r²SCAN single point, 2 runs (7 atoms): 7 s (48 k-points) and 10 s (192 k-points) on 4 vCPUs (AMD EPYC).", "r²SCAN single point with band energies, 3 runs (7 atoms, 48 k-points): from 6 s (bands at 5 k-points) to 9 s (bands at 54 k-points) on 4 vCPUs (AMD EPYC), summing to 22 s.", "r²SCAN+SOC single point with band energies, 2 runs (7 atoms, 48 k-points): 7 s (bands at 33 k-points) and 12 s (bands at 92 k-points) on 16 vCPUs (AMD EPYC).", "r²SCAN+SOC single point with band energies, 3 runs (7 atoms, 48 k-points): from 8 s (bands at 7 k-points) to 14 s (bands at 19 k-points) on 4 vCPUs (AMD EPYC), summing to 35 s.", "Gaussian-process model of a hybrid's correction to the bands, 3 runs: 1 s each on 4 vCPUs (AMD EPYC), summing to 3 s.", "HSE06+SOC single point with band energies, 2 runs (7 atoms, 45 k-points, light settings): 51 s (bands at 14 k-points) and 53 s (bands at 18 k-points) on 16 vCPUs (AMD EPYC).", "BoltzTraP2, band interpolation and Boltzmann transport (7 atoms, 4 bands, 115 irreducible k-points): 3 s on 4 vCPUs (AMD EPYC).", "BoltzTraP2, band interpolation and search for valleys (7 atoms, 4 bands, 115 irreducible k-points): 2 s on 4 vCPUs (AMD EPYC).", "Together these used 38 vCPU-minutes."]}}